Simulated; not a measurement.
{"formula": "Sr3AlAs3", "space_group": "Cmce", "property": "point defect", "of": {"defect": "As vacancy", "site": ["As", "16g", 0.1586, 0.2042, 0.6201]}, "method": {"name": "DD-RSH-CAM supercell at one k-point, with the atoms held where r²SCAN+rVV10 left them after a search in PBEsol, and corrected for its size", "program": "VASP 6.6.1, with our DFT code for the band gap and the permittivities, and pydefect 0.10.1 for the correction", "known_error": "Seven anion vacancies' levels were 0.2 eV from measured ones on average."}, "notes": ["The remaining notes are on the crystal's structure and ground state.", "The gap in r²SCAN+rVV10 is typically 20 to 30% too narrow, by our tests."], "caution": "Some of these results are doubtful; see the notes after them.", "structure": {"cell": {"a": 19.129, "b": 6.564, "c": 12.688}, "sites": [["Sr", "8f", 0, 0.174, 0.1512], ["Sr", "16g", 0.1769, 0.1877, 0.8687], ["Al", "8d", 0.4153, 0, 0], ["As", "8f", 0, 0.2096, 0.3976], ["As", "16g", 0.1586, 0.2042, 0.6201]], "relaxed_in": "r²SCAN+rVV10", "starting_structure": "a measured one from the Crystallography Open Database"}, "values": {"host_band_gap_eV": 1.74, "stable_charges": [3, 2, 1, 0], "further_charges_may_be_stable": true, "transition_levels": [{"charges": "+3/+2", "above_valence_band_eV": 0.24, "below_conduction_band_eV": 1.5}, {"charges": "+2/+1", "above_valence_band_eV": 0.65, "below_conduction_band_eV": 1.09}, {"charges": "+1/0", "above_valence_band_eV": null, "below_conduction_band_eV": null}]}, "ground_state": {"method": "r²SCAN+rVV10", "program": "our DFT code", "energy_above_hull_meV_per_atom": 0, "magnetic_order": "none"}, "notes_on_the_results": {"notes": ["Charges from +3 to +1 were calculated, in a supercell of 56 atoms whose images lie 10.1 Å apart. There, at one mean-value k-point, away from Γ, VASP relaxed six defect structures with PBEsol, and then, with r²SCAN+rVV10, the best at each charge that the defect held. A relaxation stops, often at its first step in the second functional, once it is predicted to gain under 4 meV more in the first or 8 meV in the second, and that gain is counted. One that runs out of steps may have up to 50 meV left. The size correction (after Kumagai and Oba) uses a static permittivity of 14.7 to 16.5 by axis. Of two sites it is on the one that is lowest at a charge of +3, by 0.43 eV in PBEsol. Its other charges were started only there, and on another site its levels may differ.", "VASP then ran DD-RSH-CAM on three of the defect's structures and on the perfect cell, with the atoms held. Those are the states that were stable in r²SCAN or might become so, and the hybrid hasn't tested any other charge. The valence-band top is the perfect cell's highest level, moved by r²SCAN's step from its k-point to the true top, and the gap of 1.7 eV is DD-RSH-CAM's by our DFT code. DD-RSH-CAM's share of exact exchange falls from 100% at short range to 13% at long range, which is the inverse of the crystal's electronic permittivity, and is half way between at 0.4 Å.", "As the Fermi level rises through the gap, the defect's charge goes from +3 to +2, then +1, then 0. (+3/+2) lies 0.24 eV above the valence-band top and 1.50 eV below the conduction-band bottom. (+2/+1) lies 0.65 eV above the valence-band top and 1.09 eV below the conduction-band bottom. (+1/0) isn't settled: at a charge of 0, its electron might trap itself in so polar a crystal, and no distortion that would trap it was calculated. It isn't known whether the defect can turn negative.", "Counting from the valence-band top, the study from r²SCAN+rVV10's energies, in HSE06's gap of 1.6 eV, has (+3/+2) at 0.03 eV; (+2/+1) at 0.50 eV; (+1/0) not settled. That puts (+3/+2) 1.55 eV and (+2/+1) 1.09 eV below HSE06's conduction-band bottom.", "At a charge of +3, its nearest Al (at first 2.47 Å away) moves about 0.4 Å outwards. At a charge of +2, with one unpaired electron and 63% of the atoms' spin on three As and one Al, its nearest Al (at first 2.47 Å away) moves about 0.1 Å outwards. At a charge of +1, its nearest Al (at first 2.47 Å away) moves about 0.2 Å inwards.", "That near the valence-band top, and at so high a charge, (+3/+2) may not lie in the gap at all, given the error of the correction for the cell's size.", "The remaining notes are on the crystal's structure and ground state.", "Learned potentials relaxed some other structures of this formula and put them higher, and DFT didn't calculate them, so one may still be lower."]}, "run_times": {"this_property": ["Our DFT code, r²SCAN DFPT permittivity and Born charges with their ground state (28 atoms, 45 k-points, further k-points of its own for the field's response): 3.3 min on 16 vCPUs (AMD EPYC).", "Our DFT code, RPA@r²SCAN dielectric matrix at one q-point with its ground state (28 atoms, 3 k-points, 3,323 empty bands, 100 eV screening cutoff): 9.1 min on 16 vCPUs (Intel Xeon).", "Our DFT code, DD-RSH-CAM single point (28 atoms, 12 k-points): 3.2 min on 32 vCPUs (AMD EPYC).", "Our DFT code, r²SCAN single point (28 atoms, 12 k-points): 18 s on 4 vCPUs (AMD EPYC).", "Our DFT code, r²SCAN single point (28 atoms, 48 k-points): 16 s on 16 vCPUs (AMD EPYC).", "Our DFT code, r²SCAN single point with band energies (28 atoms, 12 k-points, bands at 31 k-points): 17 s on 16 vCPUs (AMD EPYC).", "Our DFT code, r²SCAN single point with band energies (28 atoms, 12 k-points, bands at 4 k-points): 22 s on 4 vCPUs (AMD EPYC).", "Our DFT code, HSE06 single point (28 atoms, 12 k-points): 2.5 min on 32 vCPUs (AMD EPYC).", "Our DFT code, r²SCAN single point with band energies (28 atoms, 45 k-points, bands at 4 k-points): 46 s on 4 vCPUs (Intel Xeon 6975P-C).", "Our DFT code, r²SCAN DFPT Γ-point phonons, permittivity and Born charges with their ground state (28 atoms, 45 k-points, further k-points of its own for the field's response): 18 min on 16 vCPUs (AMD EPYC).", "pydefect, finite-size charge corrections, 12 runs: 2 to 3 s each on 4 vCPUs (AMD EPYC), summing to 27 s.", "Its runs, timed or not, include those on the perfect crystal, and the semilocal search for the defect's structures."]}}